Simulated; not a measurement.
{"material": "amorphous Be₂Y₂O₅ on monolayer MoS₂", "family": "amorphous insulators on monolayer channels", "design": {"channel": "MoS2", "host": "Be", "guest": "Y", "share": 0.5, "nitrogen": 0}, "what": "one cell of amorphous Be₂Y₂O₅", "formula": "Be26Y26O65", "method": "Quenched from the melt with the learned potential PET-MAD, which also gave the vibrations, and relaxed with its cell in r²SCAN (our DFT code). The gap with vibrations is from one snapshot, so its difference from the gap at rest is noisy. A gap is at Γ. It passes over one filled level for every 20 anions, and up to as many empty ones that are spread over fewer than ten atoms. The optical permittivity is from r²SCAN in VASP.", "check_against_measurements": {"summary": "This method failed its check, against 20 barriers for holes by photoemission on MoS₂ and WS₂ of one or more layers. A change of insulator was 1.31 eV off (root mean square), where 0.5 was allowed and predicting no change gives 1.28. The values were 1.0 eV off, and the worst, one each of TiO₂ and ZnO, 2.5 eV. Three changes of channel on silica were 0.95 eV off, against 0.57. Six conduction edges by internal photoemission were from 0.4 eV too low to 1.4 eV too high. These figures are from before hydrogen was tethered to the anions in the melt. The channel's gap, which the barrier for electrons subtracts, is unchecked, as are the density, the permittivity and the bonds.", "properties": {}}, "caveats": ["By our own rule, a cell is partly crystallised if its cations' strongest Bragg peak is over half a perfect crystal's. Glassy ones have 0.15 to 0.4 of it, and some lie between.", "The hybrid's gaps of these glasses can miss those of real films by about 2 eV either way. Silica's is 9.9 eV against a measured 8.9 (Afanas'ev and Stesmans, 2000)."], "quench_ps": 14.4, "partly_crystallised": false, "density_g_cm3": 4.324, "optical_permittivity_zz": 3.52, "gap_ev": {"r2scan": 4.615, "hse06": 5.638, "dielectric_dependent_pbe0": 6.694, "dielectric_dependent_pbe0_with_vibrations": 6.424}, "cations": {"Be": {"anions_around": 3.538, "median_bond_angstrom": 1.597}, "Y": {"anions_around": 6.923, "median_bond_angstrom": 2.326}}, "largest_force_left_ev_angstrom": 0.042, "structure_from_learned_potential": {"lattice_angstrom": [[11.099, 0.0, 0.0], [0.0, 11.099, 0.0], [0.0, 0.0, 11.099]], "sites_fractional": [["Be", 0.2488, 0.8537, 0.4416], ["O", 0.0417, 0.2252, 0.8512], ["Be", 0.7166, 0.4762, 0.9356], ["O", 0.687, 0.1898, 0.7824], ["O", 0.0746, 0.8365, 0.04], ["O", 0.1805, 0.4916, 0.8176], ["O", 0.7161, 0.6247, 0.9724], ["Be", 0.767, 0.6035, 0.5096], ["O", 0.0212, 0.2454, 0.3023], ["Be", 0.6036, 0.692, 0.2661], ["O", 0.8963, 0.4424, 0.2364], ["Y", 0.1335, 0.0025, 0.9521], ["O", 0.9787, 0.9797, 0.2585], ["O", 0.453, 0.1546, 0.5175], ["Y", 0.3402, 0.556, 0.3065], ["O", 0.999, 0.4962, 0.4197], ["O", 0.549, 0.5645, 0.2362], ["O", 0.4877, 0.9559, 0.8074], ["O", 0.4178, 0.2076, 0.8132], ["O", 0.8877, 0.6876, 0.4903], ["O", 0.5776, 0.2045, 0.3304], ["O", 0.2548, 0.905, 0.3076], ["O", 0.2466, 0.7127, 0.4434], ["O", 0.0231, 0.6103, 0.9913], ["O", 0.7412, 0.5079, 0.4011], ["Be", 0.0676, 0.2804, 0.9766], ["Y", 0.2395, 0.2932, 0.7848], ["O", 0.2657, 0.2278, 0.3673], ["Be", 0.3158, 0.5448, 0.7803], ["Be", 0.7157, 0.4166, 0.514], ["Y", 0.5619, 0.9928, 0.4104], ["Y", 0.2606, 0.2751, 0.1695], ["Y", 0.4073, 0.8497, 0.1735], ["O", 0.9764, 0.3075, 0.0698], ["Y", 0.1124, 0.7962, 0.2177], ["O", 0.2321, 0.4783, 0.4968], ["Be", 0.1766, 0.6888, 0.7159], ["Y", 0.5136, 0.5428, 0.0346], ["O", 0.8448, 0.3309, 0.4753], ["O", 0.9082, 0.0617, 0.0427], ["Y", 0.9893, 0.5225, 0.7987], ["Be", 0.9606, 0.6271, 0.3951], ["Be", 0.0665, 0.7371, 0.9498], ["O", 0.1176, 0.7569, 0.8208], ["Y", 0.4727, 0.7105, 0.5511], ["O", 0.3113, 0.6738, 0.6998], ["O", 0.1592, 0.4624, 0.2299], ["O", 0.7431, 0.8577, 0.9892], ["Y", 0.3753, 0.0445, 0.6664], ["O", 0.0906, 0.635, 0.6187], ["Be", 0.0009, 0.0627, 0.1454], ["O", 0.6064, 0.4784, 0.8448], ["O", 0.9013, 0.6969, 0.743], ["Be", 0.8703, 0.4404, 0.3791], ["Be", 0.6684, 0.7501, 0.0392], ["Be", 0.1889, 0.6094, 0.5218], ["Y", 0.7564, 0.96, 0.1544], ["Be", 0.3285, 0.2094, 0.4886], ["Be", 0.5818, 0.2173, 0.483], ["O", 0.7507, 0.9586, 0.3709], ["O", 0.3625, 0.5864, 0.914], ["Y", 0.4816, 0.0865, 0.9609], ["Be", 0.8812, 0.3959, 0.594], ["Be", 0.3574, 0.4731, 0.5621], ["O", 0.2738, 0.6903, 0.1627], ["O", 0.6717, 0.094, 0.014], ["Y", 0.5522, 0.3312, 0.7317], ["O", 0.6788, 0.4112, 0.0669], ["O", 0.4341, 0.1941, 0.1252], ["O", 0.99, 0.6518, 0.2629], ["O", 0.5408, 0.001, 0.2095], ["O", 0.6929, 0.1237, 0.5345], ["O", 0.5092, 0.9081, 0.5796], ["O", 0.5371, 0.7404, 0.7474], ["O", 0.2172, 0.0553, 0.7839], ["O", 0.5191, 0.7488, 0.0352], ["Y", 0.8567, 0.5946, 0.1088], ["Y", 0.7984, 0.2516, 0.008], ["O", 0.3703, 0.445, 0.1353], ["Y", 0.1012, 0.3237, 0.4726], ["Y", 0.6487, 0.3838, 0.2607], ["Y", 0.7938, 0.0001, 0.8647], ["O", 0.981, 0.9432, 0.8259], ["O", 0.2318, 0.9569, 0.5329], ["Y", 0.3939, 0.7837, 0.8752], ["Y", 0.1419, 0.068, 0.3448], ["O", 0.8861, 0.134, 0.6928], ["O", 0.7149, 0.7357, 0.1853], ["O", 0.3745, 0.436, 0.6974], ["O", 0.9834, 0.8535, 0.6133], ["O", 0.6746, 0.6958, 0.5577], ["O", 0.4469, 0.5341, 0.4779], ["O", 0.139, 0.099, 0.1316], ["O", 0.2012, 0.3196, 0.9873], ["O", 0.7152, 0.8956, 0.7165], ["Be", 0.519, 0.1412, 0.217], ["Be", 0.9589, 0.2408, 0.7426], ["O", 0.5151, 0.7797, 0.3414], ["O", 0.0225, 0.1196, 0.4905], ["Y", 0.2112, 0.5224, 0.0301], ["O", 0.7867, 0.4954, 0.621], ["Be", 0.9867, 0.8188, 0.7632], ["O", 0.6046, 0.3434, 0.5386], ["Be", 0.7484, 0.1514, 0.6629], ["Be", 0.9717, 0.7099, 0.6068], ["Y", 0.8515, 0.143, 0.3904], ["Be", 0.0342, 0.4997, 0.2738], ["O", 0.8427, 0.4341, 0.8956], ["O", 0.9905, 0.3574, 0.6655], ["O", 0.2397, 0.2231, 0.5964], ["O", 0.3346, 0.9362, 0.0053], ["Be", 0.9361, 0.3029, 0.2042], ["Y", 0.7044, 0.6493, 0.7632], ["O", 0.7984, 0.2341, 0.2158], ["Y", 0.0699, 0.0259, 0.6529], ["Be", 0.572, 0.8823, 0.716], ["Y", 0.7909, 0.861, 0.5414]]}, "structure_after_r2scan": {"lattice_angstrom": [[11.073, -0.131, 0.056], [-0.131, 11.315, 0.004], [0.056, 0.004, 10.993]], "sites_fractional": [["Be", 0.2322, 0.8407, 0.4347], ["O", 0.0464, 0.2253, 0.8492], ["Be", 0.716, 0.4746, 0.9439], ["O", 0.6902, 0.2069, 0.7908], ["O", 0.0899, 0.8225, 0.0463], ["O", 0.18, 0.4834, 0.8173], ["O", 0.7147, 0.6183, 0.9897], ["Be", 0.7659, 0.599, 0.5184], ["O", 0.0551, 0.3249, 0.2871], ["Be", 0.598, 0.6946, 0.2724], ["O", 0.9022, 0.4662, 0.2242], ["Y", 0.1273, 0.9919, 0.9603], ["O", 0.9383, 0.0566, 0.2489], ["O", 0.4471, 0.1504, 0.5153], ["Y", 0.3517, 0.5638, 0.3066], ["O", 0.0102, 0.525, 0.4095], ["O", 0.5542, 0.5661, 0.2377], ["O", 0.4882, 0.9555, 0.8077], ["O", 0.4207, 0.2076, 0.8099], ["O", 0.883, 0.6817, 0.5002], ["O", 0.586, 0.1983, 0.3322], ["O", 0.2423, 0.8916, 0.2975], ["O", 0.2116, 0.7005, 0.4222], ["O", 0.0301, 0.6079, 0.9893], ["O", 0.745, 0.5093, 0.4011], ["Be", 0.0689, 0.2696, 0.9787], ["Y", 0.2418, 0.2901, 0.7865], ["O", 0.2537, 0.201, 0.365], ["Be", 0.3153, 0.5406, 0.777], ["Be", 0.7181, 0.4181, 0.511], ["Y", 0.5632, 0.9939, 0.4195], ["Y", 0.2752, 0.2616, 0.1711], ["Y", 0.416, 0.8545, 0.172], ["O", 0.972, 0.267, 0.0779], ["Y", 0.1419, 0.7382, 0.215], ["O", 0.2246, 0.4674, 0.4896], ["Be", 0.1788, 0.6823, 0.7056], ["Y", 0.513, 0.549, 0.0374], ["O", 0.863, 0.3417, 0.4682], ["O", 0.9184, 0.0557, 0.0207], ["Y", 0.9884, 0.519, 0.8017], ["Be", 0.9528, 0.6494, 0.3869], ["Be", 0.0773, 0.7315, 0.9474], ["O", 0.1251, 0.7522, 0.8153], ["Y", 0.474, 0.7082, 0.559], ["O", 0.3135, 0.6658, 0.6967], ["O", 0.1523, 0.5383, 0.2173], ["O", 0.7671, 0.844, 0.9948], ["Y", 0.3739, 0.0393, 0.6696], ["O", 0.0849, 0.6229, 0.6194], ["Be", 0.9874, 0.1194, 0.1252], ["O", 0.6105, 0.486, 0.8435], ["O", 0.9026, 0.6944, 0.7495], ["Be", 0.8766, 0.4566, 0.3736], ["Be", 0.6703, 0.7527, 0.0464], ["Be", 0.1448, 0.5843, 0.4926], ["Y", 0.7694, 0.9553, 0.1616], ["Be", 0.318, 0.1917, 0.4869], ["Be", 0.5776, 0.2171, 0.4839], ["O", 0.7516, 0.9588, 0.385], ["O", 0.3673, 0.5801, 0.9092], ["Y", 0.4872, 0.0854, 0.9554], ["Be", 0.8812, 0.3951, 0.5963], ["Be", 0.3468, 0.4745, 0.5605], ["O", 0.3186, 0.6842, 0.1397], ["O", 0.6781, 0.0827, 0.0171], ["Y", 0.5547, 0.3404, 0.7291], ["O", 0.6568, 0.3974, 0.0619], ["O", 0.4441, 0.1829, 0.1279], ["O", 0.9544, 0.7178, 0.2705], ["O", 0.5528, 0.9966, 0.218], ["O", 0.6846, 0.132, 0.545], ["O", 0.5095, 0.9039, 0.5832], ["O", 0.5346, 0.7438, 0.7546], ["O", 0.216, 0.0448, 0.7868], ["O", 0.5275, 0.7563, 0.0263], ["Y", 0.8674, 0.6285, 0.1168], ["Y", 0.7849, 0.253, 0.0047], ["O", 0.3677, 0.436, 0.1489], ["Y", 0.0971, 0.3116, 0.4804], ["Y", 0.6425, 0.3855, 0.2611], ["Y", 0.8051, 0.9903, 0.8687], ["O", 0.9877, 0.9346, 0.8215], ["O", 0.2283, 0.9429, 0.5295], ["Y", 0.3896, 0.7814, 0.881], ["Y", 0.1258, 0.0489, 0.3254], ["O", 0.8841, 0.1293, 0.6961], ["O", 0.703, 0.7515, 0.1938], ["O", 0.3715, 0.4317, 0.6943], ["O", 0.9893, 0.846, 0.611], ["O", 0.6722, 0.6871, 0.5675], ["O", 0.4415, 0.5373, 0.4813], ["O", 0.1379, 0.1071, 0.1296], ["O", 0.1987, 0.3188, 0.996], ["O", 0.7165, 0.8897, 0.7192], ["Be", 0.5317, 0.1325, 0.2181], ["Be", 0.9584, 0.2368, 0.7448], ["O", 0.5015, 0.7692, 0.3478], ["O", 0.0176, 0.1218, 0.4768], ["Y", 0.2167, 0.5144, 0.0252], ["O", 0.7851, 0.4879, 0.6239], ["Be", 0.9951, 0.813, 0.7608], ["O", 0.604, 0.3454, 0.5283], ["Be", 0.7459, 0.155, 0.6726], ["Be", 0.971, 0.7028, 0.6107], ["Y", 0.8355, 0.1505, 0.3944], ["Be", 0.0499, 0.4676, 0.2772], ["O", 0.8432, 0.4283, 0.9076], ["O", 0.9864, 0.3537, 0.6689], ["O", 0.2317, 0.2091, 0.5995], ["O", 0.3416, 0.9396, 0.0085], ["Be", 0.9335, 0.3246, 0.2025], ["Y", 0.7023, 0.6601, 0.7777], ["O", 0.8001, 0.2634, 0.2283], ["Y", 0.0732, 0.0228, 0.648], ["Be", 0.5717, 0.881, 0.7187], ["Y", 0.7944, 0.8511, 0.5444]]}, "run_times": ["r²SCAN and HSE06 on the channel in our DFT code, 2 runs (3 to 12 atoms): 8 to 30 s each on 16 vCPUs (AMD EPYC, Intel Xeon).", "melt, quench and vibrations of the glass with PET-MAD, 6 runs (117 atoms): 1,626 to 2,444 s each on 4 vCPUs (AMD EPYC).", "r²SCAN relaxation of the glass in our DFT code, 6 runs (117 atoms): 111 to 686 s each on 16 vCPUs (AMD EPYC, Intel Xeon).", "levels of the glass in our DFT code, once with HSE06 and twice with dielectric-dependent PBE0, 6 runs (117 atoms): 167 to 436 s each on 16 vCPUs (AMD EPYC, Intel Xeon).", "melt and quench of the film with PET-MAD, 16 runs (138 atoms): 2,258 to 4,412 s each on 4 vCPUs (AMD EPYC).", "relaxation of the sheet on the film with PET-MAD and D3, 16 runs (174 atoms): 532 to 714 s each on 4 vCPUs (AMD EPYC).", "r²SCAN+rVV10 relaxation of the stack in our DFT code, 16 runs (174 atoms): 68 to 179 s each on 16 vCPUs (AMD EPYC, Intel Xeon)."]}